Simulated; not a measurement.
{"reaction": "AlCpMe2 → AlMe2 + Cp", "what": "Loss of Cp from (cyclopentadienyl)dimethylaluminium as a radical, in the gas", "ligands": {"Cp": "cyclopentadienyl", "Me": "methyl"}, "about": "Each species is calculated as one uncharged molecule in vacuum, in its lowest form found, whatever its form in a real solid, liquid or vapour. Molecules are chosen to fill series, and some have never been made.", "series": ["Loss of Cp from MCpMe2 as a radical, in the gas", "Loss of X from AlMe2X as a radical, in the gas", "Loss of Cp from AlCpZ2 as a radical, in the gas"], "method": {"program": "The DFT code, in Gaussian basis sets, with all electrons and scalar relativity (X2C).", "structures": "Shapes, conformers and spins were searched with the learned potential OrbMol-v2. The lowest few of each spin were then relaxed in PBE0-D3(BJ), which also gave the harmonic vibrations. That used x2c-TZVPPall on C and H, and the energies' basis on other atoms.", "energies": "Single points on those structures, each with a search for lower electronic states, in x2c-TZVPPall (quadruple zeta from K on) with added diffuse functions, and with no counterpoise correction. Open shells are unrestricted, and so is a singlet where that lowers it. Each species has the spin that is lowest in ωB97M-V, which is the main method. ωB97M(2) is a double hybrid.", "CCSD(T)": "On restricted Hartree–Fock orbitals, in x2c-TZVPPall, plus MP2's change on going to x2c-QZVPPall with added diffuse functions. Hf to Hg instead have cc-pwCVTZ-PP and cc-pwCVQZ-PP, with core potentials. The valence is correlated, with any shells just under it, and the rest is frozen. It isn't extrapolated to a complete basis.", "thermal_terms": "An ideal gas at 1 bar, of rigid rotors with PBE0-D3(BJ)'s unscaled harmonic vibrations. The entropy of modes under about 100 cm⁻¹ is damped by Grimme's formula. Only one conformer counts, so entropies and free energies of floppy molecules are rough. All the methods share these terms, and the spin–orbit shift.", "charges_and_bond_orders": "Intrinsic charges and spin populations come from the DFT code's own form of intrinsic atomic orbitals, and bond orders are Wiberg–Mayer indices in similar orbitals.", "spin_orbit_coupling": "Only degenerate radicals' first-order lowering is counted, from their PBE0 orbitals, or for a free atom from the DFT code's built-in PBE atom."}, "check_against_measurements": "This reaction counts as unchecked, as the check had too few cases like it. On 36 measured main-group bond enthalpies (nearly all to H, halogens or alkyls, and none of them to Ga or In), ωB97M-V is off by a mean of 10 kJ/mol (3.1%), and passes the marks that were set beforehand.", "check_of_the_search": "Of 139 random reactions that were searched again, with 2.5 times the effort and other random starts, 0 of 263 species and 2 of 32 saddles came out over 4 kJ/mol lower. The largest fall in a barrier was 41 kJ/mol (13%). The reaction enthalpies moved by a mean of 0.1 kJ/mol (0.04%). That leaves out 1 whose repeat hadn't ended.", "products_less_reactants": {"enthalpy_at_298_K_kJ_per_mol": {"ωB97M-V": 347.0, "PBE0-D3(BJ)": 326.5, "r²SCAN-D4": 318.1, "ωB97M(2)": 342.9, "CCSD(T)": 333.9}, "agreement": "The 5 values agree on its sign. They span 29 kJ/mol, or 8% of ωB97M-V's.", "its_parts_kJ_per_mol": {"ωB97M-V electronic energy": 362.1, "spin–orbit shift": 0.0, "PBE0-D3(BJ) zero-point energy": -18.4, "heating to 298 K": 3.3}, "PBE0-D3(BJ)_entropy_at_298_K_J_per_mol_K": 183, "ωB97M-V_Gibbs_energy_at_1_bar_kJ_per_mol": {"298 K": 292, "500 K": 254, "700 K": 216}, "D3(BJ)_dispersion's_part_of_PBE0's_value_kJ_per_mol": 12.5}, "the_broken_bond_in_PBE0-D3(BJ)": {"ligand": "Cp", "binds": "by 5 of its 5 possible donor atoms", "distances_Å": {"Al–C": [2.261, 2.267, 2.271, 2.353, 2.357]}, "sum_of_those_bonds'_orders": 1.01, "ligand's_intrinsic_charge_e": -0.37, "ligand's_Bader_charge_e": -0.81, "electronic_energy_to_part_the_unrelaxed_fragments_kJ_per_mol": 359, "their_relaxation_afterwards_kJ_per_mol": {"the rest": -3, "the ligand": -14}}, "ceilings_on_the_rate": {"method": "A rough ceiling, as no path was searched: the equilibrium constant, times the rate at which the two products would rejoin if every collision of hard spheres 5 Å across did so, and at most kT/h. A barrier to rejoining, a change of spin or the need to line up makes the real rate lower, perhaps by powers of ten. It's the forward rate alone, in the high-pressure limit, so a small molecule at a reactor's pressure can be far slower, and a surface far faster. The rates aren't checked against measurements, and an error of 10 kJ/mol changes one 8-fold at 300 °C. The methods share their entropies, whose error can be tenfold too, and isn't in the spread.", "200 °C": {"log10_of_the_rate_per_s": {"PBE0-D3(BJ)": -16.5, "r²SCAN-D4": -15.6, "ωB97M(2)": -18.3, "CCSD(T)": -17.3}, "spread_across_methods_in_powers_of_ten": 3.2, "in_ωB97M-V": {"set_by": "the products' parting", "ΔH_kJ_per_mol": 347, "log10_of_the_prefactor_of_exp(−ΔH/RT)_per_s": 19.5}}, "300 °C": {"log10_of_the_rate_per_s": {"PBE0-D3(BJ)": -10.2, "r²SCAN-D4": -9.5, "ωB97M(2)": -11.7, "CCSD(T)": -10.9}, "spread_across_methods_in_powers_of_ten": 2.6, "in_ωB97M-V": {"set_by": "the products' parting", "ΔH_kJ_per_mol": 346, "log10_of_the_prefactor_of_exp(−ΔH/RT)_per_s": 19.4}}, "400 °C": {"log10_of_the_rate_per_s": {"PBE0-D3(BJ)": -5.8, "r²SCAN-D4": -5.2, "ωB97M(2)": -7.1, "CCSD(T)": -6.4}, "spread_across_methods_in_powers_of_ten": 2.2, "in_ωB97M-V": {"set_by": "the products' parting", "ΔH_kJ_per_mol": 345, "log10_of_the_prefactor_of_exp(−ΔH/RT)_per_s": 19.4}}}, "species": [{"species": "AlCpMe2", "name": "(cyclopentadienyl)dimethylaluminium", "formula": "C7H11Al", "spin": "singlet", "starts_relaxed": {"by the learned potential": 24, "by DFT, until clearly higher": 1}, "in_PBE0-D3(BJ)": {"bonds_to_the_centre": [{"ligand": "Cp", "count": 1, "binds": "by 5 of its 5 possible donor atoms", "distances_Å": {"Al–C": [2.261, 2.267, 2.271, 2.353, 2.357]}, "sum_of_those_bonds'_orders": 1.01, "ligand's_intrinsic_charge_e": -0.37}, {"ligand": "Me", "count": 2, "distances_Å": {"Al–C": 1.966}, "bond_order": 0.81, "relaxed_force_constant_N_per_m": 209, "ligand's_intrinsic_charge_e": -0.4}], "angles_degrees": {"C–Al–C": [111], "C–Al–Cp": [122, 127]}, "centre's_charge_e": {"intrinsic": 1.17, "Bader": 2.33}, "dipole_moment_D": 0.92, "highest_filled_level_eV": -6.25, "orbital_gap_eV": 5.9, "zero_point_energy_kJ_per_mol": 406.3, "entropy_at_298_K_J_per_mol_K": 414, "strongest_harmonic_infrared_bands_[cm⁻¹,km/mol]": [[595, 45], [678, 64], [745, 118], [832, 238], [1211, 55]], "atoms_Å": "Al 0.000 0.000 0.000; C -0.625 -2.169 0.665; C -1.549 -1.633 -0.271; C -0.871 -1.454 -1.497; C 0.483 -1.801 -1.296; C 0.620 -2.273 0.036; H -0.834 -2.390 1.700; H -2.596 -1.440 -0.092; H -1.290 -1.035 -2.397; H 1.265 -1.759 -2.040; H 1.542 -2.586 0.501; C 0.899 0.491 1.678; H 1.736 1.164 1.463; H 1.278 -0.344 2.269; H 0.206 1.060 2.307; C -0.408 1.598 -1.080; H -1.381 1.548 -1.575; H -0.384 2.508 -0.474; H 0.340 1.724 -1.871"}}, {"species": "AlMe2", "name": "dimethylaluminium", "formula": "C2H6Al", "spin": "doublet", "⟨S²⟩_in_ωB97M-V": 0.751, "starts_relaxed": {"by the learned potential": 16, "by DFT, until clearly higher": 1}, "in_PBE0-D3(BJ)": {"bonds_to_the_centre": [{"ligand": "Me", "count": 2, "distances_Å": {"Al–C": 1.969}, "bond_order": 0.87, "relaxed_force_constant_N_per_m": 207, "ligand's_intrinsic_charge_e": -0.38}], "angles_degrees": {"C–Al–C": [118]}, "centre's_charge_e": {"intrinsic": 0.76, "Bader": 1.49}, "centre's_intrinsic_spin_population": 0.82, "dipole_moment_D": 0.43, "highest_filled_level_eV": -4.98, "orbital_gap_eV": 3.22, "zero_point_energy_kJ_per_mol": 182.5, "entropy_at_298_K_J_per_mol_K": 312, "strongest_harmonic_infrared_bands_[cm⁻¹,km/mol]": [[672, 60], [738, 74], [1185, 15], [3021, 20], [3096, 20]], "atoms_Å": "Al 0.000 0.000 0.000; C 1.318 0.238 1.444; H 0.907 0.658 2.362; H 1.767 -0.732 1.685; H 2.128 0.891 1.100; C 0.656 -0.666 -1.733; H 1.182 -1.616 -1.586; H -0.125 -0.820 -2.479; H 1.383 0.043 -2.143"}}, {"species": "Cp", "name": "cyclopentadienyl radical", "formula": "C5H5", "smiles": "[CH]1C=CC=C1", "spin": "doublet", "⟨S²⟩_in_ωB97M-V": 0.767}], "run_times": ["search over shapes, conformers and spins, with the learned potential OrbMol-v2, 3 runs (9 to 19 atoms): 20 to 117 s each on 4 vCPUs (AMD EPYC, Intel Xeon).", "PBE0-D3(BJ) relaxations and vibrations, in the DFT code (19 atoms): 135 s on 8 vCPUs (AMD EPYC).", "single points in four functionals, with PBE0's charges and bond orders, in the DFT code (19 atoms): 101 s on 8 vCPUs (AMD EPYC).", "PBE0-D3(BJ) relaxations and vibrations, in the DFT code, 2 runs (9 to 10 atoms): 28 to 30 s each on 4 vCPUs (AMD EPYC).", "single points in four functionals, with PBE0's charges and bond orders, in the DFT code, 2 runs (9 to 10 atoms): 47 to 54 s each on 4 vCPUs (AMD EPYC).", "CCSD(T) in a triple-zeta basis, and MP2 in a quadruple-zeta one, in the DFT code (19 atoms): 269 s on 16 vCPUs (Intel Xeon).", "CCSD(T) in a triple-zeta basis, and MP2 in a quadruple-zeta one, in the DFT code, 2 runs (9 to 10 atoms): 18 to 66 s each on 8 vCPUs (AMD EPYC).", "PBE0-D3(BJ) single points of the two unrelaxed fragments, in the DFT code (10 atoms): 13 s on 4 vCPUs (AMD EPYC)."]}